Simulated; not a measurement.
{"formula": "Ca3Fe2W2O12", "space_group": "R3m", "property": "magnetic ordering temperature, exchange couplings and magnons", "method": {"name": "r²SCAN linear response, with a classical Monte Carlo", "program": "The DFT code and UppASD 6.0.2", "known_error": "On insulators it came within a fifth of the measured ordering temperature for 10 of 16 in our first test, but within a quarter for only 3 of 11 in a second, where it gave 0.5 to 5 times the measured one."}, "notes": ["The spins are turned slightly, with all the electrons free to relax, and the energy is mapped on E = −Σ J e·e over pairs of unit vectors, so a positive J favours parallel spins.", "The magnons are from linear spin-wave theory without anisotropy.", "The response is on a k-mesh of 48 points, with 392 empty bands and a smearing of 0.05 eV.", "The response leaves out the U with which the crystal was relaxed.", "The Curie–Weiss temperature is much rougher than an ordering temperature, and can have the wrong sign where couplings compete.", "A coupling's neighbours are the number of such pairs that an atom of its first site has, on average.", "With the same couplings, quantum spins S would have mean-field and Curie–Weiss temperatures (S + 1)/S times as large as these classical ones.", "For Cr, Mn, Fe and Ni, r²SCAN's couplings are about 1.1 to 1.7 times too strong (judging by Alaei et al., arXiv:2504.15764). Classical spins order too low, which partly hides that in the temperature.", "An element's sites are numbered as they come in the structure.", "The values leave out spin–orbit coupling.", "The remaining notes are on the crystal's structure and ground state.", "In our tests on oxides, the gap in r²SCAN with a U missed measured ones by 0.5 eV on average, and was about as often too wide as too narrow.", "r²SCAN+U can choose the wrong magnetic order, or give one to a crystal that really has none."], "caution": "Some of these results are doubtful; see the notes after them.", "values": {"neel_temperature_K": 84, "mean_field_temperature_K": 116, "curie_weiss_temperature_K": -214, "model_keeps_the_order": true, "magnon_bandwidth_meV": 17, "fastest_magnon_speed_km_per_s": 12, "slowest_magnon_speed_km_per_s": 8.1, "mean_spins_with_what_they_induce_μB": {"Fe1": 4.94, "Fe2": 4.93}, "chief_couplings": [{"pair": "Fe1–Fe2", "distance_Å": 5.38, "neighbours": 3, "spins": "33% opposed", "J_meV": -3.21}, {"pair": "Fe1–Fe2", "distance_Å": 5.62, "neighbours": 3, "spins": "33% opposed", "J_meV": -0.29}, {"pair": "Fe1–Fe2", "distance_Å": 7.68, "neighbours": 3, "spins": "opposed", "J_meV": -4.78}, {"pair": "Fe1–Fe2", "distance_Å": 7.85, "neighbours": 3, "spins": "opposed", "J_meV": -4.84}, {"pair": "Fe1–Fe1", "distance_Å": 5.48, "neighbours": 6, "spins": "67% opposed", "J_meV": -2.25}, {"pair": "Fe2–Fe2", "distance_Å": 5.48, "neighbours": 6, "spins": "67% opposed", "J_meV": -3.29}]}, "structure": {"cell": {"a": 5.48, "c": 27.002}, "sites": [["Ca", "3a", 0, 0, 0], ["Ca", "3a", 0, 0, 0.2501], ["Ca", "3a", 0, 0, 0.5013], ["Fe", "3a", 0, 0, 0.3835], ["Fe", "3a", 0, 0, 0.8781], ["W", "3a", 0, 0, 0.1293], ["W", "3a", 0, 0, 0.6346], ["O", "9b", 0.1665, 0.8335, 0.0943], ["O", "9b", 0.1658, 0.8342, 0.3388], ["O", "9b", 0.1654, 0.8346, 0.5935], ["O", "9b", 0.1773, 0.8227, 0.8444]], "relaxed_in": "r²SCAN+U (U = 2.5 eV on Fe and 3 eV on W)", "starting_structure": "a calculated one from the Materials Project"}, "ground_state": {"method": "r²SCAN+U", "program": "dft", "energy_above_hull_meV_per_atom": 119, "magnetic_order": "antiferromagnetic"}, "notes_on_the_results": {"notes": ["In this calculation it is an insulator. The moment on O4 (0.12 μB) counts as induced, and not as a spin.", "All of one atom's couplings add up to: Fe1 +29.0, Fe2 +31.2 meV. In such a sum each counts as positive where it favours this order. The model fades them out between 7 and 14 Å, and each sum is of the faded ones, though the chief couplings are given whole. In the model, parallel spins lie 43 meV per spin above this order, with the structure held.", "In the model this order is stable against every small turn, so no spiral, canting or other order lies lower.", "In our tests this response put near neighbours' couplings up to about 4 meV too far in favour of the order that it started from. With couplings as weak as these, that can decide whether the order is stable, and raise its temperature and its magnons' energies and speeds.", "The remaining notes are on the crystal's structure and ground state.", "Another structure of this formula, one from the Materials Project in space group Pm, lies 50 meV per atom below the crystal."]}, "run_times": {"this_property": ["r²SCAN single point (38 atoms, 32 k-points, spin-polarised, light settings): 23 s on 16 vCPUs (Intel Xeon).", "r²SCAN single point with exchange couplings (38 atoms, 48 k-points, spin-polarised): 17 min on 32 vCPUs (Intel Xeon).", "UppASD, classical Heisenberg Monte Carlo temperature scan with the model's ground state and spin waves (4 spins and 172 couplings per cell, supercells of some thousands of spins): 24 s on 16 vCPUs (AMD EPYC).", "Together these used 9.1 vCPU-hours."]}}